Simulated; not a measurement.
{"formula": "Sc4InC2S", "space_group": "P-6m2", "property": "plasma frequency and Fermi velocity", "method": {"name": "r²SCAN", "program": "The DFT code and BoltzTraP2 26.3.1", "known_error": "In our tests on 28 metals, its plasma frequencies missed the measured ones by 13% in the median and were mostly too high, most of all in the magnets Fe and FeSn, at 1.7 and 2.6 times the measured."}, "notes": ["BoltzTraP2 interpolated the bands from 2088 irreducible k-points. The sums over the Fermi surface are at 300 K, without spin–orbit coupling. The plasma frequency is Drude's, unscreened. All electrons are taken to have one mean free path λ, which isn't calculated. Correlations that make electrons heavier are left out."], "caution": "Some of these results are doubtful; see the notes after them.", "values": {"plasma_frequency_eV": 3.12, "rms_fermi_velocity_1e5_m_per_s": 5.88, "resistivity_times_mean_free_path_1e-16_ohm_m2": 42.1, "lowest_plasma_frequency_eV": 0.17, "highest_plasma_frequency_eV": 3.82, "resistivity_times_mean_free_path_along_best_axis_1e-16_ohm_m2": 28.1, "resistivity_times_mean_free_path_along_worst_axis_1e-16_ohm_m2": null}, "structure": {"cell": {"a": 3.4, "c": 13.617}, "sites": [["Sc", "2g", 0, 0, 0.3701], ["Sc", "2h", "1/3", "2/3", 0.1908], ["In", "1a", 0, 0, 0], ["C", "2i", "2/3", "1/3", 0.2791], ["S", "1d", "1/3", "2/3", 0.5]], "relaxed_in": "r²SCAN", "starting_structure": "a calculated one from the Open Quantum Materials Database"}, "ground_state": {"method": "r²SCAN", "program": "dft", "energy_above_hull_meV_per_atom": 12, "magnetic_order": "none"}, "notes_on_the_results": {"notes": ["The plasma frequency is 3.82 eV in the ab plane and 0.17 along c, with a root mean square of 3.12. On their own k-mesh, these sums have 0.18 states per eV and atom at the Fermi level.", "The resistivity times λ is 28.1 × 10⁻¹⁶ Ω m² in the ab plane and 4800 along c, with a harmonic mean of 42.1. A product of over 999 isn't given as a value, since it is only rough, and the k-mesh's noise can make it far too low.", "A plasma frequency under 0.2 eV may be mostly the k-mesh's noise."]}, "run_times": {"this_property": ["r²SCAN single point with band energies, 2 runs (8 atoms, 432 k-points): 18 s (bands at 72 k-points) and 23 s (bands at 120 k-points) on 4 vCPUs (AMD EPYC).", "r²SCAN single point with band energies, 7 runs (8 atoms, 432 k-points): from 10 s (bands at 300 k-points) to 34 s (bands at 2,088 k-points) on 16 vCPUs (AMD EPYC), summing to 1.8 min.", "BoltzTraP2, band interpolation and Boltzmann transport, 5 runs (8 atoms, 4 bands): from 3 s (72 irreducible k-points) to 36 s (2,088 irreducible k-points) on 4 vCPUs (AMD EPYC), summing to 57 s.", "Together these used 35 vCPU-minutes."]}}